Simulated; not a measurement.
{"formula": "La2ZnPtO6", "space_group": "P2_1/c", "property": "point defect", "of": {"defect": "Al on Zn's site"}, "method": {"name": "DD-RSH-CAM supercell at one k-point, with the atoms held where r²SCAN left them after a search in PBEsol, and corrected for its size", "program": "VASP 6.6.1, with our DFT code for the band gap and the permittivities, and pydefect 0.10.1 for the correction", "known_error": "Seventeen donors' levels were 0.19 eV from measured ones on average, but the six deeper than 0.1 eV were 0.4 off and the worst 1.7."}, "notes": ["Charges from +1 to −1 were calculated, in a supercell of 80 atoms whose images lie 11.2 Å apart. There, at one mean-value k-point, away from Γ, VASP relaxed eleven defect structures with PBEsol, and then, with r²SCAN, the best at each charge that the defect held. A relaxation stops, often at its first step in the second functional, once it is predicted to gain under 4 meV more in the first or 8 meV in the second, and that gain is counted. One that runs out of steps may have up to 50 meV left. The size correction (after Kumagai and Oba) uses a static permittivity of 20 to 21 by axis.", "Only the nearest neighbours are listed, so longer bonds may be left out.", "The remaining notes are on the crystal's structure and ground state.", "The gap of an oxide of Zn, Cd, In or tetravalent Sn in r²SCAN is often half the real one."], "caution": "Some of these results are doubtful; see the notes after them.", "structure": {"cell": {"a": 5.591, "b": 5.7, "c": 9.703, "beta": 125.19}, "sites": [["La", "4e", 0.2607, 0.0494, 0.7495], ["Zn", "2a", 0, 0, 0], ["Pt", "2d", 0.5, 0, 0.5], ["O", "4e", 0.1648, 0.0213, 0.2525], ["O", "4e", 0.2553, 0.7037, 0.0464], ["O", "4e", 0.3462, 0.2106, 0.0475]], "relaxed_in": "r²SCAN", "starting_structure": "a calculated one from the Open Quantum Materials Database"}, "values": {"host_band_gap_eV": 4.26, "stable_charges": [1, 0, -1], "transition_levels": [{"charges": "+1/0", "above_valence_band_eV": 2.9, "below_conduction_band_eV": 1.36}, {"charges": "0/-1", "above_valence_band_eV": 3.2, "below_conduction_band_eV": 1.06}]}, "ground_state": {"method": "r²SCAN", "program": "our DFT code", "energy_above_hull_meV_per_atom": 0, "magnetic_order": "none"}, "notes_on_the_results": {"notes": ["VASP then ran DD-RSH-CAM on four of the defect's structures and on the perfect cell, with the atoms held. Those are the states that were stable in r²SCAN or might become so, and the hybrid hasn't tested any other charge. The valence-band top is the perfect cell's highest level, moved by r²SCAN's step from its k-point to the true top, and the gap of 4.3 eV is DD-RSH-CAM's by our DFT code. These values leave out spin–orbit coupling, which narrows the ground state's gap by 0.10 eV. DD-RSH-CAM's share of exact exchange falls from 100% at short range to 17% at long range, which is the inverse of the crystal's electronic permittivity, and is half way between at 0.3 Å. Where a band edge is made of d levels whose shell isn't full, DD-RSH-CAM's gap can be far too wide: by 1 to 3 eV in the monoxides from MnO to NiO (Liu et al., 2020, J. Phys.: Condens. Matter 32, 015502). In our tests it is 0.7 eV too wide in TiO₂, whose shell is empty, and in LiCoO₂, whose cobalt has no moment, it is 6.5 eV where HSE06 gives 4.2.", "As the Fermi level rises through the gap, the defect's charge goes from +1 to 0, then −1. (+1/0) lies 2.90 eV above the valence-band top and 1.36 eV below the conduction-band bottom. (0/−1) lies 3.20 eV above the valence-band top and 1.06 eV below the conduction-band bottom.", "Counting from the valence-band top, the study from r²SCAN's energies, in HSE06's gap of 3.3 eV, has (+1/0) at 2.47 eV; (0/−1) unsettled at 2.76 eV. That puts (+1/0) 0.88 eV below HSE06's conduction-band bottom. That study's energy at a charge of 0 isn't plain r²SCAN's, whose self-interaction tends to spread a carrier. The trapped electron's energy is taken from its orbital, as calculated in the same structure without that carrier.", "At a charge of +1, it has 6 O at 1.94 to 1.96 Å, where Zn had 6 O at 2.07 to 2.09 Å. At a charge of 0, with one unpaired electron and 60% of the atoms' spin on one Pt, it has 6 O at 1.84 to 1.98 Å, where Zn had 6 O at 2.07 to 2.09 Å. At a charge of −1, it has 6 O at 1.76 to 2.02 Å, where Zn had 6 O at 2.07 to 2.09 Å.", "At a charge of −1, DD-RSH-CAM leaves a force of 0.8 eV/Å, net of any in the perfect cell, on an atom, so that state might gain up to some tenths of an eV by relaxing. With self-interaction taken out, the study in r²SCAN traps an electron 0.88 eV from the conduction-band bottom, at a charge of 0. Methods can differ by half an eV or more on such a carrier, even on one structure.", "At a charge of −1 the extra electrons spread widely from each of the search's usual starting structures that settled in PBEsol, whose conduction band lies too low. So four distorted starting structures were relaxed again at a k-point where that band lies 0.17 eV higher. The lowest structure that kept those electrons localised was relaxed in r²SCAN at the usual k-point, and kept them there too.", "In the study in r²SCAN, the last electron at a charge of −1 is bound hardly more deeply, if at all, than one that traps itself in the perfect crystal, which gains 0.44 eV with its self-interaction avoided. So it may belong or pass to the host, and that charge may not be stable."]}, "run_times": {"this_property": ["Our DFT code, r²SCAN DFPT permittivity and Born charges with their ground state (20 atoms, 75 k-points, further k-points of its own for the field's response): 26 s on 16 vCPUs (AMD EPYC).", "Our DFT code, RPA@r²SCAN dielectric matrix at one q-point with its ground state (20 atoms, 2 k-points, 1,054 empty bands, 150 eV screening cutoff): 22 s on 16 vCPUs (AMD EPYC).", "Our DFT code, DD-RSH-CAM single point (20 atoms, 32 k-points): 2.1 min on 16 vCPUs (AMD EPYC).", "Our DFT code, r²SCAN single point (20 atoms, 36 k-points): 14 s on 4 vCPUs (AMD EPYC).", "Our DFT code, HSE06 single point (20 atoms, 32 k-points): 90 s on 16 vCPUs (AMD EPYC).", "Our DFT code, r²SCAN single point with band energies (20 atoms, 72 k-points, bands at 4 k-points): 20 s on 4 vCPUs (AMD EPYC).", "Our DFT code, r²SCAN DFPT Γ-point phonons, permittivity and Born charges with their ground state (20 atoms, 75 k-points, further k-points of its own for the field's response): 84 s on 16 vCPUs (AMD EPYC).", "pydefect, finite-size charge corrections, 18 runs: 2 to 4 s each on 4 vCPUs, summing to 49 s.", "Its runs, timed or not, include those on the perfect crystal, and the semilocal search for the defect's structures."]}}